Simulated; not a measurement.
{"formula": "Zr4Ni2S", "space_group": "C2/m", "property": "relaxed structure and formation energy", "method": {"name": "r²SCAN", "program": "dft", "known_error": "On alloys and other crystals with few anions or none in our tests, it missed measured formation enthalpies by 0.05 eV per atom and volumes by 1.5% on average. Its competing phases and elements may have used any of our builds. Put on one zero, their energies agreed within 0.13 meV per atom in nine of ten, but about one magnetic run in fifty ended in another state."}, "notes": ["A learned potential took the relaxation's first steps, and DFT finished it. No distortion of lower symmetry was looked for, except any that an order of spins or orbitals brings, so the crystal may be unstable against one.", "The hull is built from a list of measured and predicted phases of these elements, in the same method. Most of those were relaxed by a learned potential and then loosely by DFT, which in a few left the potential's cell as it was.", "In our tests the cohesive energies of 22 transition metals missed by 0.4 eV per atom on average, and a compound carries its elements' errors in proportion.", "The states at the Fermi level are averaged over about 0.1 eV.", "A label such as Zr1 counts that element's sites, in the structure's order.", "Our list of phases has no other structure of this formula, so none was compared."], "structure": {"cell": {"a": 11.465, "b": 3.48, "c": 7.89, "beta": 125.41}, "sites": [["Zr", "4i", 0.0885, 0, 0.3828], ["Zr", "4i", 0.3129, 0, 0.9017], ["Ni", "4i", 0.3833, 0, 0.3313], ["S", "2a", 0, 0, 0]], "relaxed_in": "r²SCAN", "before_relaxation": {"source": "a calculated one from the Alexandria database", "space_group": "C2/m", "cell": {"a": 11.446, "b": 3.517, "c": 7.904, "beta": 125.18}, "sites": [["Zr", "4i", 0.0893, 0, 0.3826], ["Zr", "4i", 0.3143, 0, 0.9038], ["Ni", "4i", 0.3829, 0, 0.3313], ["S", "2a", 0, 0, 0]]}}, "values": {"formation_energy_eV_per_atom": -0.756, "energy_above_hull_meV_per_atom": 45, "cohesive_energy_eV_per_atom": 5.76, "band_gap_eV": 0.0, "states_at_fermi_level_per_eV_per_atom": 0.61, "unenhanced_sommerfeld_coefficient_mJ_per_K2_per_mol_of_atoms": 1.45, "density_g_per_cm3": 6.66, "volume_Å3_per_atom": 18.33, "magnetic_order": "none", "dimensions_of_bonding": 3, "is_polar": false, "nearest_neighbours_Å": {"Ni–Ni": 2.45, "Zr–S": 2.51}, "neighbours": {"Zr1": "1 S at 2.57 Å, 4 Ni (2 at 2.72 and 2 at 2.76 Å) and 11 Zr at 3.34 to 3.77 Å [1 more Ni at 3.63 Å]", "Zr2": "2 S at 2.51 Å, 3 Ni (2 at 2.58 and 1 at 3.00 Å) and 11 Zr at 3.18 to 3.77 Å", "Ni": "1 Ni at 2.45 Å and 7 Zr at 2.58 to 3.00 Å", "S": "6 Zr (4 at 2.51 and 2 at 2.57 Å) [SZr₆ octahedron]"}, "lowest_mixture_of_other_formulas": [{"formula": "ZrNi", "space_group": "Cmcm", "share_of_atoms": 0.476, "formation_energy_eV_per_atom": -0.456, "structure_is_from": "the Materials Project"}, {"formula": "Zr6NiS2", "space_group": "Pnnm", "share_of_atoms": 0.429, "formation_energy_eV_per_atom": -0.948, "structure_is_by_analogy": true}, {"formula": "ZrS", "space_group": "P-6m2", "share_of_atoms": 0.095, "formation_energy_eV_per_atom": -1.859, "structure_is_by_analogy": true}], "energy_above_that_mixture_meV_per_atom": 45}, "notes_on_the_results": {"notes": ["The formation energy is relative to ω-Zr (lower in r²SCAN than its usual form), ferromagnetic fcc Ni and orthorhombic S₈.", "No lower state came from starting with parallel or opposed spins."]}, "run_times": {"relaxation_and_ground_state": ["The learned potential PET-OMat, first guess at the structure, which DFT may not use (7 atoms): 14 s on 4 vCPUs (AMD EPYC).", "r²SCAN single point, 7 runs (7 atoms): from 12 s (81 k-points, spin-polarised) to 28 s (240 k-points, spin-polarised, light settings) on 4 vCPUs (AMD EPYC), summing to 2.0 min.", "r²SCAN single point, 5 runs: from 9 s (7 atoms, 756 k-points) to 19 s (14 atoms, 144 k-points, spin-polarised, light settings) on 16 vCPUs (AMD EPYC), summing to 70 s.", "r²SCAN relaxation, 2 runs (7 atoms): 12 s (300 k-points, 6 steps) and 16 s (756 k-points, 5 steps) on 16 vCPUs (AMD EPYC).", "r²SCAN single point with band energies (7 atoms, 375 k-points, bands at 482 k-points): 13 s on 16 vCPUs (Intel Xeon).", "Together these used 39 vCPU-minutes."]}}